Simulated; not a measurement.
{"material": "Ni(111) on SnO₂(110) (rutile structure)", "family": "metal films on oxides and halides", "design": {"metal": "Ni(111)", "substrate": "SnO2(110)"}, "interface": "Ni(111) on SnO₂(110) (rutile structure)", "metal_structure": "fcc", "model": "A clean film on a clean face, at 0 K. It is strained to a common cell with at least six of its atoms to a layer, and never to a smaller one or a multiple of that, even where the two lattices match, so it usually meets the face at many different sites. The work of adhesion is the work to part them, or twice the metal's surface energy if that is less. The contact angle follows from it by the Young–Dupré equation.", "method": "r²SCAN+rVV10 with PAW at 450 eV, in the DFT code. The learned potential PET-MAD searched for the face's reconstruction and the film's placing, and DFT relaxed the lowest that it found, with the ceramic's lower half held and the film's outer layers rigid. There is no dipole correction. Each material's crystal and surface energy, and an insulator's band edges, were calculated once beforehand, and aren't among this design's timed runs.", "check_against_measurements": {"summary": "The work of adhesion was compared with published wetting, mostly read at second hand (Harding 1970, Ogino 1973, Li 1992, Gladkikh 2015, and others). Nearly all is of liquid drops, whose works were divided by 0.78, the median ratio of the liquids' measured tensions to the calculated surface energies. On 46 pairs, changes were 0.73 J/m² off, against 0.84 for predicting none, but changes of substrate alone were no better than predicting none, and Fe, Co and Ni on silica came out about 1 J/m² too low. So the least change is supported only for a change of metal. A single contact angle, fitted to all pairs, does better, at 0.60. Pairs that reacted in the laboratory were left out, though some are allowed here, such as Ti on MgO. The angle was not scored, and the height and the barrier are unchecked. Three pairs that were found later, on Y₂O₃ and BaTiO₃, were missed by 0.4 to 0.6 J/m², and leave those figures nearly as they are. Only 16 of the listed crystals were compared, so the rest are unchecked, as are films of Sb, Bi and compounds.", "properties": {"work of adhesion": {"bar": "missed, with an error in a change of 0.73 J/m² where at most 0.45 was allowed, and 73% of signs right where 80% were needed", "least_change_taken_as_resolved": "0.8 J/m²"}}, "failed": {"a work of adhesion's change between two substrates": "an error in a change of 0.68 J/m², against a bar of 0.45 and 0.60 for predicting no change"}}, "warnings": ["A barrier below about 1 eV may be no barrier at all, since r²SCAN's Fermi level stops near its own conduction edge, which lies up to 0.8 eV below HSE06's.", "The pair was screened for reactions by a potential with no spin, which can miss this metal's."], "work_of_adhesion_J_per_m2": 1.86, "work_to_part_J_per_m2": 1.86, "work_to_part_before_sides_relax_J_per_m2": 2.7, "work_to_part_by_PET_MAD_J_per_m2": 1.41, "contact_angle_degrees": 104, "metal_surface_energy_J_per_m2": 2.47, "ceramic_surface_energy_mean_of_both_faces_J_per_m2": 1.61, "first_layer_above_highest_ceramic_atom_angstrom": 1.56, "first_layer_to_nearest_ceramic_atom": {"Ni–O": {"least_angstrom": 1.83, "mean_angstrom": 2.52}, "Ni–Sn": {"least_angstrom": 2.73, "mean_angstrom": 3.17}}, "area_angstrom2": 85.8, "film_principal_strains": [0.0021, -0.0315], "angle_as_laid_between_film_shortest_in_plane_bond_and_face_shortest_repeat_degrees": 19.3, "k_mesh": [4, 2, 1], "electron_barrier_with_HSE06_edges_eV": 0.0, "ceramic_HSE06_gap_on_its_mesh_eV": 2.92, "barrier_range_over_the_middle_atoms_eV": 1.34, "barrier_definition": "The bulk's HSE06 conduction edge, lined up on the electrostatic potential at the slab's middle atoms, less the slab's r²SCAN+rVV10 Fermi level. The range is the span of those atoms' line-ups. That span is between single sites of a thin, relaxed slab, and isn't the mean's error. In 101 test designs the innermost atoms alone moved the mean by at most about 0.25 eV.", "bulk_HSE06_and_r2SCAN_edges_seconds_on_16_CPUs": 33, "structure_relaxed_by_PET_MAD": {"cell_angstrom": [[0.0, 6.395, 0.0], [-13.424, 0.0, 0.0], [0.0, 0.0, 27.9]], "elements": ["O", "O", "O", "O", "Sn", "Sn", "Sn", "Sn", "Sn", "Sn", "Sn", "Sn", "O", "O", "O", "O", "O", "O", "O", "O", "O", "O", "O", "O", "O", "O", "O", "O", "Sn", "Sn", "Sn", "Sn", "Sn", "Sn", "Sn", "Sn", "O", "O", "O", "O", "O", "O", "O", "O", "O", "O", "O", "O", "O", "O", "O", "O", "Sn", "Sn", "Sn", "Sn", "Sn", "Sn", "Sn", "Sn", "O", "O", "O", "O", "O", "O", "O", "O", "O", "O", "O", "O", "Ni", "Ni", "Ni", "Ni", "Ni", "Ni", "Ni", "Ni", "Ni", "Ni", "Ni", "Ni", "Ni", "Ni", "Ni", "Ni", "Ni", "Ni", "Ni", "Ni", "Ni", "Ni", "Ni", "Ni", "Ni", "Ni", "Ni", "Ni", "Ni", "Ni", "Ni", "Ni", "Ni", "Ni", "Ni", "Ni", "Ni", "Ni", "Ni", "Ni", "Ni", "Ni", "Ni", "Ni", "Ni", "Ni", "Ni", "Ni", "Ni", "Ni", "Ni", "Ni", "Ni", "Ni", "Ni", "Ni", "Ni", "Ni", "Ni", "Ni", "Ni", "Ni", "Ni", "Ni", "Ni", "Ni", "Ni", "Ni"], "positions_angstrom": [[-3.357, 0.0, 5.5], [-10.069, 0.0, 5.5], [-3.357, 3.197, 5.5], [-10.069, 3.197, 5.5], [-0.0, 6.395, 6.886], [-6.712, 6.395, 6.886], [-0.0, 3.197, 6.886], [-6.712, 3.197, 6.886], [-3.356, 1.599, 6.672], [-10.068, 1.599, 6.672], [-3.356, 4.796, 6.672], [-10.068, 4.796, 6.672], [-5.468, 1.598, 6.657], [-12.18, 1.598, 6.657], [-5.468, 4.796, 6.657], [-12.18, 4.796, 6.657], [-1.244, 1.598, 6.657], [-7.956, 1.598, 6.657], [-1.244, 4.796, 6.657], [-7.956, 4.796, 6.657], [-3.355, 6.395, 8.12], [-10.067, 6.395, 8.12], [-3.355, 3.197, 8.12], [-10.067, 3.197, 8.12], [-0.0, 0.0, 8.879], [-6.712, 0.0, 8.879], [-0.0, 3.197, 8.879], [-6.712, 3.197, 8.879], [-3.356, 0.0, 10.178], [-10.068, 0.0, 10.178], [-3.356, 3.197, 10.178], [-10.068, 3.197, 10.178], [0.0, 1.599, 10.178], [-6.712, 1.599, 10.178], [0.0, 4.796, 10.178], [-6.712, 4.796, 10.178], [-2.052, 1.599, 10.178], [-8.764, 1.599, 10.178], [-2.052, 4.796, 10.178], [-8.764, 4.796, 10.178], [-4.66, 1.599, 10.178], [-11.371, 1.599, 10.178], [-4.66, 4.796, 10.178], [-11.371, 4.796, 10.178], [-0.028, 0.001, 11.537], [-6.689, -0.002, 11.534], [-0.006, 3.19, 11.539], [-6.702, 3.204, 11.537], [-3.347, 6.395, 12.229], [-10.062, 6.396, 12.209], [-3.353, 3.204, 12.224], [-10.068, 3.192, 12.184], [-0.004, 6.378, 13.639], [-6.707, 6.412, 13.633], [0.046, 3.195, 13.651], [-6.734, 3.202, 13.654], [-3.347, 1.611, 13.463], [-10.066, 1.594, 13.44], [-3.358, 4.791, 13.475], [-10.054, 4.795, 13.427], [-5.38, 1.622, 13.545], [-12.097, 1.566, 13.545], [-5.391, 4.8, 13.59], [-12.089, 4.81, 13.456], [-1.311, 1.609, 13.601], [-8.035, 1.594, 13.464], [-1.327, 4.764, 13.567], [-8.023, 4.821, 13.53], [-3.352, 0.016, 14.838], [-10.034, -0.014, 14.853], [-3.389, 3.193, 14.869], [-10.066, 3.201, 14.686], [-4.575, 6.528, 16.353], [-3.784, 10.682, 16.482], [-2.945, 8.529, 16.475], [-6.91, 6.902, 16.256], [-6.151, 11.044, 16.343], [-5.397, 8.784, 16.394], [-9.274, 7.323, 16.413], [-8.465, 5.065, 16.437], [-7.685, 9.19, 16.297], [-11.72, 7.764, 16.451], [-10.928, 5.527, 16.395], [-10.1, 9.622, 16.48], [-14.027, 8.148, 16.35], [-13.272, 5.908, 16.253], [-12.503, 10.012, 16.288], [-15.609, 6.254, 16.368], [-14.784, 10.408, 16.401], [-4.274, 7.932, 18.401], [-3.482, 5.681, 18.402], [-2.665, 9.843, 18.452], [-6.643, 8.297, 18.367], [-5.843, 6.054, 18.345], [-5.07, 10.184, 18.413], [-8.996, 8.689, 18.377], [-8.198, 6.437, 18.402], [-7.425, 10.557, 18.383], [-11.384, 9.1, 18.412], [-10.588, 6.837, 18.426], [-9.796, 10.97, 18.419], [-13.731, 9.467, 18.38], [-12.966, 7.197, 18.392], [-12.164, 4.953, 18.342], [-15.325, 7.584, 18.392], [-14.526, 5.344, 18.367], [-3.972, 9.304, 20.398], [-3.182, 7.047, 20.398], [-2.393, 4.79, 20.398], [-6.341, 9.681, 20.398], [-5.551, 7.424, 20.398], [-4.762, 5.166, 20.398], [-8.71, 10.057, 20.398], [-7.92, 7.8, 20.398], [-7.131, 5.543, 20.398], [-11.079, 10.433, 20.398], [-10.289, 8.176, 20.398], [-9.5, 5.919, 20.398], [-13.448, 10.809, 20.398], [-12.658, 8.552, 20.398], [-11.868, 6.295, 20.398], [-15.027, 8.928, 20.398], [-14.237, 6.671, 20.398], [-4.499, 6.546, 22.4], [-3.709, 10.684, 22.4], [-2.919, 8.427, 22.4], [-6.867, 6.922, 22.4], [-6.078, 11.06, 22.4], [-5.288, 8.803, 22.4], [-9.236, 7.298, 22.4], [-8.447, 5.041, 22.4], [-7.657, 9.179, 22.4], [-11.605, 7.674, 22.4], [-10.816, 5.417, 22.4], [-10.026, 9.555, 22.4], [-13.974, 8.05, 22.4], [-13.184, 5.794, 22.4], [-12.395, 9.931, 22.4], [-15.553, 6.17, 22.4], [-14.764, 10.308, 22.4]]}, "structure_relaxed_by_DFT": {"cell_angstrom": [[0.0, 6.395, 0.0], [-13.424, 0.0, 0.0], [0.0, 0.0, 27.9]], "elements": ["O", "O", "O", "O", "Sn", "Sn", "Sn", "Sn", "Sn", "Sn", "Sn", "Sn", "O", "O", "O", "O", "O", "O", "O", "O", "O", "O", "O", "O", "O", "O", "O", "O", "Sn", "Sn", "Sn", "Sn", "Sn", "Sn", "Sn", "Sn", "O", "O", "O", "O", "O", "O", "O", "O", "O", "O", "O", "O", "O", "O", "O", "O", "Sn", "Sn", "Sn", "Sn", "Sn", "Sn", "Sn", "Sn", "O", "O", "O", "O", "O", "O", "O", "O", "O", "O", "O", "O", "Ni", "Ni", "Ni", "Ni", "Ni", "Ni", "Ni", "Ni", "Ni", "Ni", "Ni", "Ni", "Ni", "Ni", "Ni", "Ni", "Ni", "Ni", "Ni", "Ni", "Ni", "Ni", "Ni", "Ni", "Ni", "Ni", "Ni", "Ni", "Ni", "Ni", "Ni", "Ni", "Ni", "Ni", "Ni", "Ni", "Ni", "Ni", "Ni", "Ni", "Ni", "Ni", "Ni", "Ni", "Ni", "Ni", "Ni", "Ni", "Ni", "Ni", "Ni", "Ni", "Ni", "Ni", "Ni", "Ni", "Ni", "Ni", "Ni", "Ni", "Ni", "Ni", "Ni", "Ni", "Ni", "Ni", "Ni", "Ni"], "positions_angstrom": [[-3.357, 0.0, 5.5], [-10.069, 0.0, 5.5], [-3.357, 3.197, 5.5], [-10.069, 3.197, 5.5], [-0.0, 6.395, 6.886], [-6.712, 6.395, 6.886], [-0.0, 3.197, 6.886], [-6.712, 3.197, 6.886], [-3.356, 1.599, 6.672], [-10.068, 1.599, 6.672], [-3.356, 4.796, 6.672], [-10.068, 4.796, 6.672], [-5.468, 1.598, 6.657], [-12.18, 1.598, 6.657], [-5.468, 4.796, 6.657], [-12.18, 4.796, 6.657], [-1.244, 1.598, 6.657], [-7.956, 1.598, 6.657], [-1.244, 4.796, 6.657], [-7.956, 4.796, 6.657], [-3.355, 6.395, 8.12], [-10.067, 6.395, 8.12], [-3.355, 3.197, 8.12], [-10.067, 3.197, 8.12], [-0.0, 0.0, 8.879], [-6.712, 0.0, 8.879], [-0.0, 3.197, 8.879], [-6.712, 3.197, 8.879], [-3.356, 0.0, 10.178], [-10.068, 0.0, 10.178], [-3.356, 3.197, 10.178], [-10.068, 3.197, 10.178], [0.0, 1.599, 10.178], [-6.712, 1.599, 10.178], [0.0, 4.796, 10.178], [-6.712, 4.796, 10.178], [-2.052, 1.599, 10.178], [-8.764, 1.599, 10.178], [-2.052, 4.796, 10.178], [-8.764, 4.796, 10.178], [-4.66, 1.599, 10.178], [-11.371, 1.599, 10.178], [-4.66, 4.796, 10.178], [-11.371, 4.796, 10.178], [-0.022, 0.001, 11.52], [-6.696, -0.003, 11.515], [-0.004, 3.191, 11.514], [-6.709, 3.203, 11.511], [-3.351, 6.392, 12.208], [-10.072, 6.393, 12.197], [-3.352, 3.2, 12.208], [-10.073, 3.191, 12.169], [-0.012, 6.377, 13.654], [-6.709, 6.407, 13.645], [0.03, 3.192, 13.629], [-6.74, 3.196, 13.627], [-3.356, 1.604, 13.453], [-10.069, 1.594, 13.433], [-3.366, 4.791, 13.463], [-10.068, 4.791, 13.425], [-5.384, 1.619, 13.529], [-12.098, 1.57, 13.56], [-5.395, 4.788, 13.555], [-12.099, 4.801, 13.464], [-1.324, 1.609, 13.569], [-8.041, 1.591, 13.459], [-1.339, 4.763, 13.565], [-8.037, 4.814, 13.543], [-3.361, 0.009, 14.815], [-10.048, -0.015, 14.834], [-3.403, 3.19, 14.847], [-10.07, 3.196, 14.673], [-4.554, 6.554, 16.377], [-3.77, 10.683, 16.494], [-2.931, 8.529, 16.488], [-6.897, 6.928, 16.321], [-6.144, 11.08, 16.381], [-5.381, 8.815, 16.411], [-9.268, 7.322, 16.431], [-8.463, 5.07, 16.45], [-7.682, 9.201, 16.366], [-11.696, 7.76, 16.458], [-10.899, 5.518, 16.423], [-10.082, 9.611, 16.502], [-14.011, 8.136, 16.378], [-13.257, 5.895, 16.336], [-12.481, 10.012, 16.356], [-15.604, 6.242, 16.39], [-14.77, 10.394, 16.428], [-4.266, 7.95, 18.424], [-3.47, 5.7, 18.42], [-2.668, 9.848, 18.474], [-6.623, 8.314, 18.403], [-5.83, 6.062, 18.369], [-5.062, 10.206, 18.441], [-8.984, 8.699, 18.413], [-8.192, 6.452, 18.433], [-7.422, 10.577, 18.415], [-11.376, 9.099, 18.435], [-10.575, 6.842, 18.448], [-9.79, 10.977, 18.445], [-13.732, 9.469, 18.411], [-12.951, 7.206, 18.426], [-12.153, 4.959, 18.383], [-15.311, 7.587, 18.416], [-14.525, 5.341, 18.404], [-3.971, 9.317, 20.439], [-3.181, 7.06, 20.439], [-2.391, 4.803, 20.439], [-6.34, 9.693, 20.439], [-5.55, 7.436, 20.439], [-4.76, 5.179, 20.439], [-8.708, 10.069, 20.439], [-7.919, 7.812, 20.439], [-7.129, 5.555, 20.439], [-11.077, 10.445, 20.439], [-10.288, 8.188, 20.439], [-9.498, 5.931, 20.439], [-13.446, 10.821, 20.439], [-12.656, 8.564, 20.439], [-11.867, 6.307, 20.439], [-15.025, 8.94, 20.439], [-14.236, 6.683, 20.439], [-4.497, 6.558, 22.44], [-3.707, 10.696, 22.44], [-2.918, 8.439, 22.44], [-6.866, 6.934, 22.44], [-6.076, 11.072, 22.44], [-5.287, 8.815, 22.44], [-9.235, 7.31, 22.44], [-8.445, 5.053, 22.44], [-7.656, 9.191, 22.44], [-11.604, 7.687, 22.44], [-10.814, 5.43, 22.44], [-10.024, 9.567, 22.44], [-13.972, 8.063, 22.44], [-13.183, 5.806, 22.44], [-12.393, 9.944, 22.44], [-15.552, 6.182, 22.44], [-14.762, 10.32, 22.44]]}, "run_times": ["search of a film's placings with PET-MAD (140 atoms): 109 s on 16 vCPUs (Intel Xeon).", "r²SCAN+rVV10 relaxation of a slab (140 atoms): 546 s on 60 vCPUs (AMD EPYC).", "r²SCAN+rVV10 relaxation of a slab, 4 runs (68 to 72 atoms): 36 to 391 s each on 16 vCPUs (AMD EPYC, Intel Xeon).", "r²SCAN+rVV10 levels of a slab (140 atoms): 526 s on 60 vCPUs (Intel Xeon)."]}